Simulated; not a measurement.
{"formula": "CaZn(CO3)2", "space_group": "R-3", "property": "refractive index and optical absorption", "method": {"name": "r²SCAN by independent particles, moved to HSE06's gap, without excitons, local fields, phonons or spin–orbit coupling", "program": "dft", "known_error": "In our tests on 54 crystals with direct gaps over 1.2 eV, it missed the refractive index measured below the gap by 3% on average, while Abbe numbers were about a quarter too high, and absorption near the edge was often only half the measured."}, "notes": ["Local fields, which are strong in a molecule or a molecular ion, would lower the index most along its bonds, and can halve the birefringence, though they hardly changed a carbonate's.", "The onsets share the error of HSE06's gap. In our tests on 19 crystals other than halides to which it gave over 6 eV, HSE06 missed the measured gap, mostly an edge of absorption, by 0.65 eV on average, and was usually too narrow.", "Coordinates of k are in the reciprocal axes of the conventional cell.", "The remaining notes are on the crystal's structure and ground state.", "The gap in r²SCAN is typically 20 to 30% too narrow, by our tests."], "structure": {"cell": {"a": 4.811, "c": 16.013}, "sites": [["Ca", "3a", 0, 0, 0], ["Zn", "3b", 0, 0, 0.5], ["C", "6c", 0, 0, 0.2423], ["O", "18f", 0.0278, 0.28, 0.2437]], "relaxed_in": "r²SCAN", "starting_structure": "a calculated one from the Materials Project"}, "values": {"refractive_index_at_long_wavelengths": 1.68, "electronic_permittivity": 2.84, "refractive_index_at_589_nm": 1.7, "refractive_index_at_589_nm_by_polarisation": {"across c": 1.76, "along c": 1.57}, "birefringence_at_long_wavelengths": 0.181, "birefringence_at_589_nm": 0.19, "abbe_number": 63, "onset_of_direct_absorption_at_1_per_μm_eV": 7.11, "onset_above_band_gap_eV": 0.94, "onset_of_direct_absorption_at_10_per_μm_eV": 7.54, "direct_absorption_at_589_nm_per_μm": 0, "efficiency_of_an_ideal_solar_cell_0.5_μm_thick_by_direct_absorption_percent": 0.0}, "measured": ["Measured: refractive index 1.75 (minrecordite, at 589 nm, in the basal plane).", "Measured: refractive index 1.55 (minrecordite, at 589 nm, along c)."], "ground_state": {"method": "r²SCAN", "program": "dft", "energy_above_hull_meV_per_atom": 1, "magnetic_order": "none"}, "notes_on_the_results": {"notes": ["Every transition is moved up by 1.41 eV, which makes the least direct gap 7.11 eV, as in HSE06. The band gap in HSE06 is 6.18 eV, and without phonons nothing is absorbed between the two.", "The transition across r²SCAN's least direct gap, at a point near k = (0.12, −0.07, 1.37), is weak: its Kane energy 2|p|²/m is 0.21 eV, as a mean over polarisations (0.20 across c and 0.23 along c). The first transition at that point whose mean Kane energy is 1 eV or more lies 0.73 eV higher.", "Up to 14 eV, the mean ε₂, smoothed, has peaks of 3.5 at 8.9 eV, 3.6 at 9.3 eV, 2.6 at 11.0 eV and 2.2 at 13.5 eV."]}, "run_times": {"this_property": ["HSE06 single point with band energies (10 atoms, 4×4×4 k-mesh, bands at 2 k-points): 12 s on 16 vCPUs (AMD EPYC).", "r²SCAN single point with independent-particle optics, 2 runs (10 atoms, 196 k-points): 5 s (1 k-point for the optics, 24 empty bands) and 2.2 min (33 empty bands) on 4 vCPUs (AMD EPYC).", "Together these used 12 vCPU-minutes."]}}